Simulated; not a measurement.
{"reaction": "[Sn(C₂H₃O₂)(OH)₃(H₂O)₂] + C₂H₄O₂ ⇌ [Sn(C₂H₃O₂)₂(OH)₂(H₂O)₂] + H₂O", "what": "Exchange of hydroxide, oxide or water for C₂H₄O₂, to give Sn(IV) with 2 × acetate, at a net charge of 0", "ligand": {"name": "acetate", "as_a_neutral_molecule": "C₂H₄O₂", "SMILES_without_its_movable_protons,_and_with_its_donors_numbered": "[O-:1]C(C)=[O:2]"}, "about": "An equilibrium in water at 25 °C and infinite dilution, of the sort that decides what wet etches, cleans and polishes dissolve and keep in solution. A complex here has one central atom, and is given in its lowest form found, with whatever number of bound waters that has. Ions and ligands are crossed to fill series, so many of these species would really precipitate, polymerise or react further, or form too slowly to be seen, and none of that is considered.", "series": ["Exchange of hydroxide, oxide or water for C₂H₄O₂, to give M(IV) with 2 × acetate, at a net charge of 0", "Exchange of hydroxide, oxide or water for L, with a charge of 0, to give Sn(IV) with 2 × L, at a net charge of 0", "Exchange of hydroxide, oxide or water for C₂H₄O₂, to give Sn(IV) with n × acetate, at a net charge of 0", "Exchange of hydroxide, oxide or water for C₂H₄O₂, to give Sn(IV) with 2 × acetate, at a net charge of q"], "method": {"solvent": "There are two models of the water, both inside a continuum. The fuller one gives each solute 12 explicit outer waters, beyond any that are bound to its centre. The other has no outer waters. The continuum has no hydrogen bonds, and hydrates small or highly charged ions too weakly, so without outer waters a reaction that neutralises charge is often too favourable by many powers of ten.", "structures": "The learned potential OrbMol-v2, with a cheap continuum and corrections from DFT, searched the number of bound waters, the donors, the protons' places, the shape and the conformation. The lowest forms were then relaxed in B3LYP-D4 by PySCF, in C-PCM water with SMD's radii, with def2-SVP on H to F, def2-TZVP on heavier atoms (less the main groups' f functions), and diffuse functions on N, chalcogens and halogens. They were ranked by their free energy in ωB97M-V, the main method, less 8 kJ/mol for each bound water, which is our estimate of its gain from outer waters. The lowest was given outer waters, as were any close second and any likely form with one or two more bound waters, which may last only among outer ones. The lowest of those was then taken, by that method and the potential's vibrations, or by DFT's own where those were in doubt. It's used in every method. The model with no outer waters uses the form from which that cluster was begun, which needn't be its own lowest. Except under its clusters, a species is described below as it is with no outer waters.", "outer_waters": "The learned potential searched about 250 arrangements of the outer waters on that form, and B3LYP-D4 relaxed the whole of the likeliest cluster in which the solute keeps its protons and ligands. Its vibrations are from one-sided differences of DFT's forces, less the potential's estimate of their anharmonic error. A solute X has the chemical potential of X(H₂O)₁₂, less that of (H₂O)₁₂ at a twelfth of the liquid's concentration. One minimum so stands for the liquid's many arrangements. Bound waters may come off as it relaxes, which leaves more than 12 outer ones, and those further ones are subtracted at water's own chemical potential. The solute's conformation isn't searched again among the waters, so it may keep an inner hydrogen bond that they would really open. A free ligand, or an ion with only water's ligands, usually has the mean of two or three independent searches. Any CCSD(T) value with outer waters is ωB97M-V's, plus what CCSD(T) changes in the reaction without them, in which each proton is for this counted as H₃O⁺ less H₂O. There is none if a species has another form among the waters.", "free_energies": "All methods share the terms for nuclear motion: a rigid rotor with B3LYP-D4's unscaled harmonic vibrations, from differences of its forces, with Grimme's free-rotor entropy for modes under about 100 cm⁻¹. Small imaginary wavenumbers, which waters' nearly free turns often give, count as real. The terms include the spin's multiplicity and the symmetry number, which for a complex and its clusters is that of its donors on the nearest ideal polyhedron, halved if it's chiral and its ligand isn't. A linear complex has the whole molecule's, if that is larger. Other forms, conformers and orbital degeneracy aren't counted. Solutes are at 1 mol/L, and water is the pure liquid.", "energies": "Final energies are single points by PySCF, in the def2-TZVPD basis with density fitting, in SMD's continuum of water at 25 °C, with SMD18's radii for Br and I and at least 2 Å for each metal. Elements past Kr have def2's scalar-relativistic core potentials, and there is no other relativity, no spin–orbit coupling and no counterpoise correction. The second continuum is C-PCM, with 1.2 times the van der Waals radii (1.32 Å for H, and at least 2.4 Å for metals) and no surface tensions. The values in a vacuum are on the same structures. There most ions with two or more negative charges don't bind their last electrons, which only the basis holds in. CCSD(T) is a composite estimate of its basis limit in a vacuum, with ωB97M-V's solvation energy added: Hartree–Fock in quadruple zeta, MP2's correlation extrapolated from triple and quadruple zeta (both by PySCF), and Psi4's DLPNO-CCSD(T) less its local MP2 in triple zeta, with its normal cut-offs, but for a tight one on pairs and looser ones on triples. The bases are jun-cc-pV(n+d)Z for H, B to F and Al to Cl, cc-pwCVnZ for the d block, and aug-cc-pwCVnZ less its highest diffuse shell for the heavier p block, with core potentials from Cu on. The d block's outer cores and the heavier p block's d shells are correlated, and other cores are frozen. On 14 small reactions of ours, the local approximation was 0.014 eV (0.6% of their mean size) from canonical CCSD(T) on average, and at most 0.04 eV (3%), and bound every complex a little too weakly.", "water": "With outer waters, a water molecule's chemical potential is the step from (H₂O)₁₂ to (H₂O)₁₃, by the means of about 16 searches of each. Without them, it's that of one molecule in the continuum, at 55.34 mol/L.", "properties": "Charges, spins and Wiberg's bond orders are of ωB97M-V's orbitals in SMD, in intrinsic atomic orbitals that are built on the free atoms' Hartree–Fock orbitals. The frontier levels are that calculation's too, where the lowest empty one is often a diffuse state, and the dipole is about the centre of mass.", "tests": "Of 464 species that were searched again with twice the starts, 13 came out over 14 kJ/mol lower with outer waters, which is 2.5 powers of ten in a constant, and 13 as much higher. The largest fall was 25 kJ/mol. Of 925 searches of outer waters on ions that had several, 1 ended over 25 kJ/mol above their middle one, or the lower of two. Such a stray is left out, but wouldn't be noticed in a complex with a ligand, which nearly always has only one. In 189 reactions with no outer waters, ωB97M-V/def2-QZVPPD was 2.9 kJ/mol from the main method on average (4.2% of their free energies' mean size). In 189 reactions with no outer waters, ωB97M-V by Psi4 was 0.9 kJ/mol from the main method on average (1.3% of their free energies' mean size).", "runs": "The runs below include those on rival forms, whose warnings needn't apply to the forms that are used."}, "results": [{"model": "with 12 outer waters", "equation": "[Sn(C₂H₃O₂)(OH)₃(H₂O)₂] + C₂H₄O₂ ⇌ [Sn(C₂H₃O₂)₂(OH)₂(H₂O)₂] + H₂O", "known_error": "We found too few measured constants of this sort to check it. As a rough guide, this is the check of our binding constants. Against 553 binding constants that were measured, or follow from measured constants, ωB97M-V's values with 12 outer waters were 2.5 powers of ten off on average (50% of their mean size), with a mean error of +1.8.", "scatter": "Independent searches of one solute's outer waters scatter by about 6 kJ/mol, which here is a standard deviation of about 1.5 in the value.", "log₁₀ K of exchange": {"ωB97M-V": 0.6, "PBE0-D3(BJ)": 0.3, "r²SCAN-D4": 0.0, "CCSD(T)": 0.2}, "agreement": "The 4 methods agree in sign, and span 0.6. They share the structures and the model of the water, whose errors aren't in that spread."}, {"model": "with no outer waters", "equation": "[Sn(C₂H₃O₂)(OH)₃(H₂O)₂] + C₂H₄O₂ ⇌ [Sn(C₂H₃O₂)₂(OH)₂(H₂O)₂] + H₂O", "known_error": "We found too few measured constants of this sort to check it. As a rough guide, this is the check of our binding constants. Against 553 binding constants that were measured, or follow from measured constants, ωB97M-V's values with no outer waters were 9.3 powers of ten off on average (185% of their mean size), with a mean error of +9.3.", "log₁₀ K of exchange": {"ωB97M-V": 1.7, "PBE0-D3(BJ)": 2.6, "r²SCAN-D4": 2.6, "LC-ωPBE-D3(BJ)": 2.2, "CCSD(T)": 1.4}, "agreement": "The 5 methods agree in sign, and span 1.2, or 71% of ωB97M-V's value. They share the structures and the model of the water, whose errors aren't in that spread.", "in_another_continuum": {"ωB97M-V in C-PCM": 2.5}}], "free_energy's_parts_kJ_per_mol": {"ωB97M-V energy in a vacuum": -68.0, "ωB97M-V SMD solvation": 33.6, "B3LYP-D4 nuclear motion, with spin and symmetry": 24.8, "total with no outer waters": -9.7, "ωB97M-V change to the model with outer waters": 6.5, "total with 12 outer waters": -3.2}, "species": [{"species": "[Sn(C₂H₃O₂)(OH)₃(H₂O)₂]", "spin": "singlet", "coordination_number": 6, "shape": "distorted octahedral", "opposite_each_other": ["H₂O and OH", "H₂O and OH", "OH and carboxyl O of C₂H₃O₂"], "bonds_to_the_centre": [{"donor": "carboxyl O of C₂H₃O₂", "B3LYP-D4_lengths_Å": [2.112], "ωB97M-V_bond_orders": [0.43]}, {"donor": "OH", "B3LYP-D4_lengths_Å": [2.019, 2.021, 2.021], "ωB97M-V_bond_orders": [0.62, 0.61, 0.61]}, {"donor": "H₂O", "B3LYP-D4_lengths_Å": [2.204, 2.279], "ωB97M-V_bond_orders": [0.33, 0.28]}], "ωB97M-V_charges_e": {"Sn": 1.96, "C₂H₃O₂": -0.55, "H₂O, on average": 0.14, "OH, on average": -0.57}, "most_positive_proton": {"on": "O", "ωB97M-V_charge_e": 0.443, "B3LYP-D4_bond_length_Å": 0.974}, "ωB97M-V_levels_eV": {"highest filled": -10.749, "lowest empty": 0.254}, "ωB97M-V_dipole_D": 6.07, "ωB97M-V_SMD_solvation_energy_kJ_per_mol": -141.6, "CCSD_T1_diagnostic": 0.0147, "B3LYP-D4_zero_point_energy_kJ_per_mol": 365.3, "symmetry_number": 1, "searched": {"relaxations by the learned potential": 176, "constitutions ranked by DFT": 11, "forms that DFT began to relax": 9}, "other_forms": [{"form": "[Sn(C₂H₃O₂)(OH)₃(H₂O)]", "spin": "singlet", "shape": "octahedral", "donors": {"carboxyl O of C₂H₃O₂": 2, "OH": 3, "H₂O": 1}, "free_energy_above_it_with_no_outer_waters_kJ_per_mol": {"ωB97M-V": -12.5, "PBE0-D3(BJ)": -9.8, "r²SCAN-D4": -7.7, "LC-ωPBE-D3(BJ)": -12.9}}, {"form": "[Sn(C₂H₄O₂)(OH)₄]", "spin": "singlet", "shape": "trigonal bipyramidal", "donors": {"carboxyl O of C₂H₄O₂": 1, "OH": 4}, "the_ligands'_movable_protons_are_on": {"carboxyl O": 1}, "free_energy_above_it_with_no_outer_waters_kJ_per_mol": {"ωB97M-V": 14.1, "PBE0-D3(BJ)": 9.0, "r²SCAN-D4": 17.5, "LC-ωPBE-D3(BJ)": 9.5}}], "forms_compared_with_outer_waters": {"about": "Each is from its own search, and as DFT left it. Their free energies are by ωB97M-V and the learned potential's vibrations, and are unsure by about 10 kJ/mol. ", "forms": [{"form": "[Sn(C₂H₃O₂)(OH)₃(H₂O)₂]", "spin": "singlet", "shape": "octahedral", "donors": {"carboxyl O of C₂H₃O₂": 1, "H₂O": 2, "OH": 3}, "free_energy_kJ_per_mol": 0}, {"form": "[Sn(C₂H₃O₂)(OH)₃(H₂O)]", "spin": "singlet", "shape": "octahedral", "donors": {"carboxyl O of C₂H₃O₂": 2, "OH": 3, "H₂O": 1}, "free_energy_kJ_per_mol": 10}]}, "its_clusters_with_outer_waters": [{"hydrogen_bonds_given_to_the_outer_waters": 5, "hydrogen_bonds_taken_from_them": 7, "ωB97M-V_charge_on_them_e": -0.1, "B3LYP-D4_bonds_to_the_centre_Å": {"carboxyl O of C₂H₃O₂": [2.125], "OH": [2.038, 2.038, 2.052], "H₂O": [2.151, 2.169]}, "ωB97M-V_chemical_potential_less_that_with_no_outer_waters_kJ_per_mol": -32.0}]}, {"species": "C₂H₄O₂", "spin": "singlet", "the_ligands'_movable_protons_are_on": {"carboxyl O": 1}, "most_positive_proton": {"on": "O", "ωB97M-V_charge_e": 0.427, "B3LYP-D4_bond_length_Å": 0.976}, "ωB97M-V_most_negative_donor's_charge_e": -0.61, "ωB97M-V_levels_eV": {"highest filled": -10.77, "lowest empty": 0.988}, "ωB97M-V_dipole_D": 2.73, "ωB97M-V_SMD_solvation_energy_kJ_per_mol": -27.4, "CCSD_T1_diagnostic": 0.0145, "B3LYP-D4_zero_point_energy_kJ_per_mol": 159.4, "symmetry_number": 1, "searched": {"relaxations by the learned potential": 132, "constitutions ranked by DFT": 1, "forms that DFT began to relax": 3}, "its_clusters_with_outer_waters": [{"hydrogen_bonds_given_to_the_outer_waters": 1, "hydrogen_bonds_taken_from_them": 2, "ωB97M-V_charge_on_them_e": 0.03, "ωB97M-V_chemical_potential_less_that_with_no_outer_waters_kJ_per_mol": 9.3}, {"hydrogen_bonds_given_to_the_outer_waters": 1, "hydrogen_bonds_taken_from_them": 3, "ωB97M-V_charge_on_them_e": -0.03, "ωB97M-V_chemical_potential_less_that_with_no_outer_waters_kJ_per_mol": 13.1}, {"hydrogen_bonds_given_to_the_outer_waters": 1, "hydrogen_bonds_taken_from_them": 2, "ωB97M-V_charge_on_them_e": 0.03, "ωB97M-V_chemical_potential_less_that_with_no_outer_waters_kJ_per_mol": 9.5}]}, {"species": "[Sn(C₂H₃O₂)₂(OH)₂(H₂O)₂]", "spin": "singlet", "coordination_number": 6, "shape": "octahedral", "opposite_each_other": ["H₂O and H₂O", "OH and carboxyl O of C₂H₃O₂", "OH and carboxyl O of C₂H₃O₂"], "bonds_to_the_centre": [{"donor": "carboxyl O of C₂H₃O₂", "B3LYP-D4_lengths_Å": [2.111, 2.126], "ωB97M-V_bond_orders": [0.44, 0.42]}, {"donor": "OH", "B3LYP-D4_lengths_Å": [2.004, 2.009], "ωB97M-V_bond_orders": [0.64, 0.63]}, {"donor": "H₂O", "B3LYP-D4_lengths_Å": [2.178, 2.179], "ωB97M-V_bond_orders": [0.35, 0.35]}], "ωB97M-V_charges_e": {"Sn": 1.97, "C₂H₃O₂, on average": -0.54, "H₂O, on average": 0.11, "OH, on average": -0.55}, "most_positive_proton": {"on": "O", "ωB97M-V_charge_e": 0.439, "B3LYP-D4_bond_length_Å": 0.974}, "ωB97M-V_levels_eV": {"highest filled": -10.758, "lowest empty": 0.336}, "ωB97M-V_dipole_D": 5.8, "ωB97M-V_SMD_solvation_energy_kJ_per_mol": -104.6, "CCSD_T1_diagnostic": 0.0152, "B3LYP-D4_zero_point_energy_kJ_per_mol": 466.2, "symmetry_number": 2, "searched": {"relaxations by the learned potential": 220, "constitutions ranked by DFT": 18, "forms that DFT began to relax": 9}, "other_forms": [{"form": "[Sn(C₂H₃O₂)₂(OH)₂(H₂O)]", "spin": "singlet", "shape": "octahedral", "donors": {"carboxyl O of C₂H₃O₂": 3, "OH": 2, "H₂O": 1}, "free_energy_above_it_with_no_outer_waters_kJ_per_mol": {"ωB97M-V": -4.9, "PBE0-D3(BJ)": -2.5, "r²SCAN-D4": -1.5, "LC-ωPBE-D3(BJ)": -4.6}}, {"form": "[Sn(C₂H₃O₂)₂(OH)₂]", "spin": "singlet", "shape": "octahedral", "donors": {"carboxyl O of C₂H₃O₂": 4, "OH": 2}, "free_energy_above_it_with_no_outer_waters_kJ_per_mol": {"ωB97M-V": -9.9, "PBE0-D3(BJ)": -4.7, "r²SCAN-D4": -1.2, "LC-ωPBE-D3(BJ)": -8.8}}], "B3LYP-D4_harmonic_wavenumbers_cm⁻¹": "16 41 50 60 76 84 95 128 136 166 169 179 185 190 203 214 217 231 245 291 312 360 384 456 460 529 542 561 572 615 617 672 675 744 762 867 888 943 946 1023 1025 1046 1047 1079 1103 1331 1337 1399 1405 1407 1412 1422 1424 1546 1559 1625 1629 2714 2750 3049 3049 3132 3132 3173 3173 3748 3750 3782 3784", "B3LYP-D4_atoms_Å": "Sn 0.000 0.000 0.000; O 2.014 0.155 0.612; C 2.660 1.156 1.125; C 4.136 0.933 1.306; O 2.125 2.237 1.443; H 4.598 0.822 0.312; H 4.599 1.773 1.837; H 4.306 -0.006 1.853; O 0.612 1.148 -1.682; C 1.280 0.801 -2.737; C 1.596 1.926 -3.685; O 1.650 -0.367 -2.972; H 2.117 1.556 -4.576; H 0.663 2.433 -3.974; H 2.223 2.666 -3.163; O 0.754 -1.756 -1.046; O -1.877 -0.139 -0.701; O -0.342 1.947 0.914; O -0.347 -1.005 1.698; H -1.282 -1.260 1.756; H 1.155 -1.373 -1.908; H 0.596 2.263 1.174; H -1.954 0.274 -1.576; H 0.061 -2.392 -1.297; H -0.729 2.613 0.318", "forms_compared_with_outer_waters": {"about": "Each is from its own search, and as DFT left it. Their free energies are by ωB97M-V and the learned potential's vibrations, and are unsure by about 10 kJ/mol. ", "forms": [{"form": "[Sn(C₂H₃O₂)₂(OH)₂(H₂O)₂]", "spin": "singlet", "shape": "octahedral", "donors": {"carboxyl O of C₂H₃O₂": 2, "H₂O": 2, "OH": 2}, "free_energy_kJ_per_mol": 0}, {"form": "[Sn(C₂H₃O₂)₂(OH)₂]", "spin": "singlet", "shape": "octahedral", "donors": {"carboxyl O of C₂H₃O₂": 4, "OH": 2}, "free_energy_kJ_per_mol": 46}]}, "its_clusters_with_outer_waters": [{"hydrogen_bonds_given_to_the_outer_waters": 4, "hydrogen_bonds_taken_from_them": 7, "ωB97M-V_charge_on_them_e": -0.04, "B3LYP-D4_bonds_to_the_centre_Å": {"carboxyl O of C₂H₃O₂": [2.13, 2.136], "OH": [2.024, 2.028], "H₂O": [2.119, 2.131]}, "ωB97M-V_chemical_potential_less_that_with_no_outer_waters_kJ_per_mol": -23.9}], "the_first_cluster's_B3LYP-D4_atoms_Å": "Sn 0.000 0.000 0.000; O 1.991 -0.031 0.757; C 2.745 0.949 1.150; C 4.144 0.571 1.547; O 2.349 2.129 1.223; H 4.566 -0.145 0.828; H 4.778 1.462 1.629; H 4.096 0.070 2.527; O 0.870 0.683 -1.827; C 0.945 0.037 -2.957; C 1.382 0.858 -4.140; O 0.688 -1.174 -3.073; H 1.390 0.249 -5.052; H 0.703 1.715 -4.261; H 2.388 1.260 -3.950; O 0.478 -1.966 -0.628; O -1.883 0.003 -0.740; O -0.141 2.061 0.523; O -0.618 -0.563 1.848; H -1.519 -0.226 2.007; H 0.528 -1.903 -1.630; H 0.784 2.331 0.805; H -1.986 0.542 -1.565; H -0.166 -2.723 -0.349; H -0.457 2.673 -0.232; O 1.729 3.501 -2.105; H 1.597 2.548 -1.937; H 2.350 3.805 -1.404; O 0.971 0.203 3.958; H 1.000 -0.583 4.524; H 0.407 -0.066 3.193; O -3.214 0.947 1.430; H -2.867 0.650 0.550; H -4.099 0.560 1.506; O -2.109 1.650 -2.925; H -3.023 1.900 -3.130; H -1.725 2.432 -2.460; O -3.032 3.643 1.933; H -3.093 2.679 1.721; H -2.378 3.699 2.646; O -1.100 -3.797 0.192; H -0.849 -3.695 1.144; H -1.967 -3.331 0.085; O -2.407 5.379 -0.102; H -2.627 4.774 0.651; H -1.965 6.140 0.304; O -3.310 -2.256 -0.288; H -3.777 -2.526 -1.093; H -2.824 -1.426 -0.534; O -0.891 3.580 -1.417; H -1.352 4.363 -1.021; H 0.013 3.839 -1.720; O -0.100 -3.110 2.664; H 0.858 -3.090 2.445; H -0.375 -2.185 2.448; O 2.566 -2.613 1.880; H 2.401 -1.753 1.440; H 2.853 -3.200 1.164; O 3.427 4.316 -0.049; H 3.204 3.546 0.518; H 4.368 4.210 -0.258"}], "run_times": ["a search by a learned potential (OrbMol-v2, with a cheap continuum), with single points and forces by B3LYP-D4 in C-PCM water in PySCF (20 atoms): 307 s on 8 vCPUs (AMD EPYC).", "relaxation of the likeliest forms by B3LYP-D4 in C-PCM water, in PySCF, 2 runs (20 to 25 atoms): 479 to 890 s each on 8 vCPUs (AMD EPYC).", "a search by a learned potential (OrbMol-v2, with a cheap continuum), with single points by B3LYP-D4 in C-PCM water in PySCF, 2 runs (3 to 8 atoms): 18 to 58 s each on 8 vCPUs (AMD EPYC).", "relaxation of the likeliest forms by B3LYP-D4 in C-PCM water, in PySCF, 2 runs (3 to 8 atoms): 17 to 38 s each on 4 vCPUs (AMD EPYC).", "vibrations by B3LYP-D4 in C-PCM water, in PySCF, 2 runs (3 to 8 atoms): 5 to 56 s each on 4 vCPUs (AMD EPYC).", "def2-TZVPD single points in PySCF, in four functionals in SMD water, and in ωB97M-V also in C-PCM and a vacuum, 9 runs (3 to 22 atoms): 11 to 782 s each on 4 vCPUs (AMD EPYC).", "vibrations by B3LYP-D4 in C-PCM water, in PySCF, 6 runs (17 to 25 atoms): 193 to 1,884 s each on 16 vCPUs (AMD EPYC, Intel Xeon).", "a search of outer waters by a learned potential (OrbMol-v2, with a cheap continuum), 7 runs (44 to 61 atoms): 580 to 1,357 s each on 32 vCPUs (AMD EPYC, Intel Xeon).", "relaxation with outer waters by B3LYP-D4 in C-PCM water, in PySCF, 6 runs (44 to 56 atoms): 288 to 1,210 s each on 16 vCPUs (AMD EPYC, Intel Xeon).", "def2-TZVPD single points in PySCF, in three functionals in SMD water (53 atoms): 1,250 s on 16 vCPUs (AMD EPYC).", "def2-TZVPD single points in PySCF, in three functionals in SMD water, 3 runs (55 to 61 atoms): 778 to 984 s each on 32 vCPUs (AMD EPYC, Intel Xeon).", "vibrations with outer waters by B3LYP-D4 in C-PCM water, in PySCF, 8 runs (44 to 61 atoms): 1,165 to 3,447 s each on 32 vCPUs (AMD EPYC, Intel Xeon).", "def2-TZVPD single points in PySCF, in three functionals in SMD water, 3 runs (44 atoms): 1,020 to 1,484 s each on 8 vCPUs (AMD EPYC, Intel Xeon).", "a search by a learned potential (OrbMol-v2, with a cheap continuum), with single points and forces by B3LYP-D4 in C-PCM water in PySCF (28 atoms): 427 s on 16 vCPUs (Intel Xeon).", "def2-TZVPD single points in PySCF, in four functionals in SMD water, and in ωB97M-V also in C-PCM and a vacuum, 2 runs (25 atoms): 616 to 628 s each on 8 vCPUs (AMD EPYC, Intel Xeon).", "relaxation with outer waters by B3LYP-D4 in C-PCM water, in PySCF (61 atoms): 683 s on 32 vCPUs (AMD EPYC)."]}